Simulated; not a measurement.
{"formula": "Ga2CrVO6", "space_group": "R3", "property": "surface energy and band edges", "of": {"face": "(0 0 0 1)", "terminations": ["V, with 3 O at 0.90 Å beneath it as cut", "Ga, with 3 O at 0.79 Å and Cr at 1.72 Å beneath it as cut"]}, "method": {"name": "r²SCAN+U (U = 1 eV on Cr and 1 eV on V) on a slab", "program": "dft"}, "notes": ["The cut breaks 13.7 Ga–O (2.12 Å) and 13.7 V–O (2.05 Å) bonds per nm², for the two new faces together.", "The slab's two sides differ, so its energy and stress are their means, and any pair of numbers is in the order of the terminations.", "In the slab, the orbitals that have a U started from the crystal's own filling. The free atoms were slightly shaken. The outer ions' other fillings weren't searched, and one may lie lower.", "The slab is bare and stoichiometric. A learned potential (PET-OMat) chose its cut and starting positions, from which r²SCAN+U relaxed it, with its middle held.", "The remaining notes are on the crystal's structure and ground state.", "In our tests on oxides, the gap in r²SCAN with a U missed measured ones by 0.5 eV on average, and was about as often too wide as too narrow.", "r²SCAN+U can choose the wrong magnetic order, or give one to a crystal that really has none."], "caution": "Some of these results are doubtful; see the notes after them.", "values": {"mean_surface_energy_J_per_m2": null, "ionisation_energy_eV": null, "electron_affinity_eV": null}, "structure": {"cell": {"a": 5.021, "c": 13.543}, "sites": [["Ga", "3a", 0, 0, 0], ["Ga", "3a", 0, 0, 0.4977], ["Cr", "3a", 0, 0, 0.7038], ["V", "3a", 0, 0, 0.2074], ["O", "9b", 0.0012, 0.3055, 0.1064], ["O", "9b", 0.0053, 0.7001, 0.6073]], "relaxed_in": "r²SCAN+U (U = 1 eV on Cr and 1 eV on V)", "starting_structure": "a calculated one from the Alexandria database", "slab": {"atoms": 30, "thickness_A": 13.5, "surface_cell": {"a": 5.02, "b": 5.02, "gamma": 120.0}}}, "ground_state": {"method": "r²SCAN+U", "program": "dft", "energy_above_hull_meV_per_atom": 33, "magnetic_order": "ferromagnetic"}, "notes_on_the_results": {"notes": ["Those differ slightly, which adds to the error of any difference between the runs, and can by itself fail a check.", "The slab, or the cell that it's set against, may not have kept the crystal's state of spins and orbitals, since the slab has under a quarter of that cell's gap. So its figures are unreliable, and none is given as a value."], "on_the_method": {"known_error": "None applies, since it gives no value."}}, "run_times": {"this_property": ["The learned potential PET-OMat, first guess at the structure, which DFT may not use (10 atoms): 11 s on 4 vCPUs (Intel Xeon).", "The learned potential PET-OMat, screening and relaxations of candidate slabs, 5 runs (at most 96 atoms): from 35 s (1 face) to 2.6 min (14 faces) on 16 vCPUs, summing to 8.1 min.", "r²SCAN+U single point, 19 runs (spin-polarised): from 47 s (50 atoms, 9 k-points, cell with vacuum) to 45 min (50 atoms, 121 k-points, cell with vacuum) on 16 vCPUs, summing to 2.3 h.", "r²SCAN+U single point, 5 runs (10 atoms, spin-polarised): from 28 s (108 k-points) to 49 s (112 k-points) on 4 vCPUs (Intel Xeon), summing to 3.2 min.", "r²SCAN+U single point (50 atoms, 121 k-points, spin-polarised, cell with vacuum): 1.7 h on 32 vCPUs (Intel Xeon).", "r²SCAN+U relaxation in a fixed cell, 7 runs (spin-polarised): from 17 s (10 atoms, 96 k-points, 5 steps) to 3.1 min (50 atoms, 9 k-points, cell with vacuum, 8 steps) on 16 vCPUs, summing to 10 min.", "r²SCAN+U single point with band energies (70 atoms, 24 k-points, bands at 29 k-points, spin-polarised, cell with vacuum): 6.0 min on 16 vCPUs (Intel Xeon).", "r²SCAN+U single point with band energies (10 atoms, 4×4×4 k-mesh, bands at 1 k-point, spin-polarised): 19 s on 4 vCPUs (Intel Xeon).", "HSE06 single point with band energies (10 atoms, 4×4×4 k-mesh, bands at 1 k-point, spin-polarised): 35 s on 16 vCPUs (AMD EPYC).", "HSE06 single point (50 atoms, 9 k-points, spin-polarised, cell with vacuum): 1.8 h on 16 vCPUs (Intel Xeon).", "Together these used 126 vCPU-hours.", "These runs were for 6 cuts of its faces together."]}}